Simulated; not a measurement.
{"formula": "BiPaMoO6", "space_group": "P-31c", "property": "orbital make-up of the electronic states", "method": {"name": "r²SCAN, with Löwdin's projections of the states", "program": "our DFT code", "known_error": "In our tests on 61 crystals, our DFT code and VASP agreed within 0.05 eV on a centre and 1 point on a share nine times in ten, but another choice of orbitals often changes a share by 10 to 60% of itself, and typically moves a centre by 0.1 eV, or by 0.3 for an early metal's d and 0.7 for a metal's p."}, "notes": ["Our DFT code projects the states on free atoms' orbitals, made orthogonal by Löwdin's method, and our own script averages over energy, so counts and shares are approximate.", "A shell's centre is the mean energy of the middle 80% of its filled states, over all its element's atoms, and its marks are the means around their 10% and 90% points. Its count includes its share of the bonds, so a formally empty shell has one too.", "What a shell has below the lowest energy that is counted, as in the 2s bands of N, O and F, is left out, so its count can be short.", "Energies are from the valence-band top, and states are counted down to −12 eV, or −17 for Bi 6s. A shell may have gaps between its marks, so its centre is a mean and needn't be a level. Weight in a distant band can pull a mark far out, and the centre too.", "In reality the 5f states of Pa are much changed by spin–orbit coupling and by correlation, which are left out, so their figures are only a rough guide.", "The shares of the highest filled and the lowest empty state are means over any states that are degenerate with them. Those within 0.3 eV can differ, since a flatter band nearby can outweigh that state.", "The rest of the states lies in shells that aren't named, such as most elements' outer s, or in no orbital, as between the atoms. Most metals' empty p shells aren't projected on, so their neighbours' counts and shares take in part of that weight.", "The d shell of Pa is wide enough to take in part of the neighbours' states, so its weight in the filled states can be too high.", "These states are calculated without spin–orbit coupling, which would split Bi 6p.", "The remaining notes are on the crystal's structure and ground state.", "Few compounds of Pa have been made, so a missing competing phase is likelier than usual.", "The ground state's two gaps alone don't show whether spin–orbit coupling has inverted the bands.", "With spin–orbit coupling a gap in r²SCAN is usually too narrow, unless the bands are inverted, so it needn't be nearer the real one than the gap without.", "r²SCAN can choose the wrong magnetic order, or give one to a crystal that really has none."], "caution": "The crystal's structure or ground state is in some doubt; see the notes after the results.", "values": {"filled_shells": {"Bi 6s": {"electrons_per_atom": 1.8, "centre_eV": -9.86, "lower_mark_eV": -11.3, "upper_mark_eV": -2.6}, "Bi 6p": {"electrons_per_atom": 1.2, "centre_eV": -5.63, "lower_mark_eV": -6.8, "upper_mark_eV": -1.9}, "Pa 6d": {"electrons_per_atom": 1.6, "centre_eV": -5.42, "lower_mark_eV": -6.9, "upper_mark_eV": -3.4}, "Pa 5f": {"electrons_per_atom": 1.5, "centre_eV": -3.81, "lower_mark_eV": -5.7, "upper_mark_eV": -1.3}, "Mo 4d": {"electrons_per_atom": 3.8, "centre_eV": -3.93, "lower_mark_eV": -6.6, "upper_mark_eV": -0.1}, "O 2p": {"electrons_per_atom": 4.8, "centre_eV": -4.48, "lower_mark_eV": -6.4, "upper_mark_eV": -2.8}}, "shares_within_0.3_eV_of_the_valence_band_top_percent": {"Mo 4d": 57, "O 2p": 25, "Pa 5f": 7, "Bi 6p": 6, "Pa 6d": 2, "Bi 6s": 1, "the rest": 3}, "shares_within_0.3_eV_of_the_conduction_band_bottom_percent": {"Mo 4d": 62, "O 2p": 18, "Pa 5f": 13, "Bi 6p": 3, "Pa 6d": 2, "the rest": 2}, "shares_of_the_highest_filled_state_percent": {"Mo 4d": 59, "O 2p": 31, "Bi 6p": 4, "Pa 5f": 3, "Pa 6d": 2, "the rest": 2}, "shares_of_the_lowest_empty_state_percent": {"Mo 4d": 61, "O 2p": 16, "Pa 5f": 14, "Bi 6p": 6, "Pa 6d": 2, "the rest": 2}}, "structure": {"cell": {"a": 5.562, "c": 9.816}, "sites": [["Bi", "2b", 0, 0, 0], ["Pa", "2c", "1/3", "2/3", 0.25], ["Mo", "2d", "2/3", "1/3", 0.25], ["O", "12i", 0.0214, 0.3658, 0.6374]], "relaxed_in": "r²SCAN", "starting_structure": "a calculated one from the Alexandria database"}, "ground_state": {"method": "r²SCAN", "program": "our DFT code", "energy_above_hull_meV_per_atom": 174, "magnetic_order": "antiferromagnetic"}, "notes_on_the_results": {"notes": ["The remaining notes are on the crystal's structure and ground state.", "Without a U, the gap in r²SCAN of a compound with moments on an open d shell can be several times too narrow."]}, "run_times": {"this_property": ["Our DFT code, r²SCAN single point with density of states (18 atoms, 108 k-points, 864-point k-mesh for the density of states, spin-polarised): 2.3 min on 16 vCPUs (Intel Xeon)."]}}